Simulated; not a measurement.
{"material": "amorphous B₀.₈Sc₀.₂O₁.₅ on GaAs", "family": "amorphous insulators on silicon, germanium and other cubic channels", "design": {"channel": "GaAs", "host": "B", "guest": "Sc", "share": 0.2, "nitrogen": 0}, "what": "one cell of amorphous B₀.₈Sc₀.₂O₁.₅", "formula": "Sc10B40O75", "method": "Quenched from the melt with the learned potential PET-MAD, which also gave the vibrations, and relaxed with its cell in r²SCAN (our DFT code). The gap with vibrations is from one snapshot, so its difference from the gap at rest is noisy. A gap is at Γ. It passes over one filled level for every 20 anions, and up to as many empty ones that are spread over fewer than ten atoms. The optical permittivity is from r²SCAN in VASP.", "check_against_measurements": {"summary": "This method failed its check, against internal photoemission from one group on 12 channels and photoemission from seven groups on silicon. Between channels, a change in the insulator's conduction edge over the channel's valence edge was 0.68 eV off (root mean square), where 0.5 was allowed and predicting no change gives 0.70. A change of insulator was 0.69 eV off for electrons, against 0.64, and 0.87 for holes, against 0.92. Without silica, both were about twice as far off as predicting no change. Against internal photoemission, the conduction edges of insulators other than silica lay 0.5 eV too low on silicon, on average, and 0.5 eV too high on germanium. Barriers for holes were 0.7 eV too high on average, and Al₂O₃'s and HfO₂'s on silicon 0.9 to 2.3 eV too high. Nine of the alloy channels weren't compared, SiGe among them. The channel's gap, which the barrier for electrons subtracts, is unchecked, as are the density, the permittivity and the bonds.", "properties": {}}, "caveats": ["By our own rule, a cell is partly crystallised if its cations' strongest Bragg peak is over half a perfect crystal's. Glassy ones have 0.15 to 0.4 of it, and some lie between.", "The hybrid's gaps of these glasses can miss those of real films by about 2 eV either way. Silica's is 9.9 eV against a measured 8.9 (Afanas'ev and Stesmans, 2000)."], "quench_ps": 14.1, "partly_crystallised": false, "density_g_cm3": 1.977, "optical_permittivity_zz": 2.306, "gap_ev": {"r2scan": 5.241, "hse06": 6.659, "dielectric_dependent_pbe0": 8.894, "dielectric_dependent_pbe0_with_vibrations": 8.96}, "cations": {"B": {"anions_around": 3.0, "median_bond_angstrom": 1.37}, "Sc": {"anions_around": 6.1, "median_bond_angstrom": 2.129}}, "largest_force_left_ev_angstrom": 0.045, "structure_from_learned_potential": {"lattice_angstrom": [[12.122, 0.0, 0.0], [0.0, 12.122, 0.0], [0.0, 0.0, 12.122]], "sites_fractional": [["B", 0.6074, 0.0605, 0.0208], ["O", 0.654, 0.3597, 0.4341], ["O", 0.9421, 0.5837, 0.2496], ["O", 0.5436, 0.7, 0.5387], ["B", 0.5326, 0.9148, 0.9043], ["B", 0.5981, 0.5155, 0.0112], ["O", 0.3926, 0.3917, 0.1637], ["Sc", 0.3225, 0.5237, 0.909], ["B", 0.2539, 0.6516, 0.36], ["B", 0.9027, 0.1825, 0.4553], ["B", 0.5121, 0.1872, 0.1432], ["O", 0.9653, 0.2251, 0.1475], ["O", 0.9007, 0.0121, 0.8557], ["O", 0.1411, 0.1024, 0.5084], ["O", 0.956, 0.9533, 0.4441], ["B", 0.8168, 0.9368, 0.8387], ["B", 0.2841, 0.1114, 0.7298], ["O", 0.9481, 0.5345, 0.5737], ["B", 0.4272, 0.9624, 0.4487], ["B", 0.1016, 0.6261, 0.7944], ["O", 0.7632, 0.2931, 0.7957], ["B", 0.1339, 0.8832, 0.209], ["O", 0.0805, 0.413, 0.3884], ["O", 0.0493, 0.8973, 0.2837], ["O", 0.1056, 0.8541, 0.1045], ["O", 0.0684, 0.7098, 0.5028], ["O", 0.8198, 0.3996, 0.6462], ["Sc", 0.9392, 0.6994, 0.6116], ["O", 0.242, 0.8953, 0.2323], ["O", 0.789, 0.8592, 0.9141], ["Sc", 0.3356, 0.2661, 0.3156], ["O", 0.967, 0.4127, 0.1611], ["O", 0.1688, 0.5751, 0.3666], ["B", 0.1658, 0.7769, 0.5055], ["O", 0.5161, 0.2908, 0.777], ["O", 0.4752, 0.436, 0.4321], ["O", 0.4613, 0.6597, 0.1471], ["O", 0.5256, 0.1828, 0.6138], ["O", 0.5788, 0.1004, 0.1244], ["B", 0.397, 0.2876, 0.8051], ["B", 0.7371, 0.8565, 0.6745], ["O", 0.6926, 0.7874, 0.4431], ["O", 0.495, 0.4672, 0.0144], ["Sc", 0.4847, 0.9485, 0.6654], ["B", 0.8454, 0.3171, 0.7227], ["B", 0.3399, 0.893, 0.2854], ["Sc", 0.9903, 0.5831, 0.4056], ["B", 0.8274, 0.8213, 0.0131], ["B", 0.9124, 0.514, 0.1731], ["B", 0.5711, 0.6715, 0.1316], ["O", 0.0284, 0.1335, 0.9201], ["O", 0.1794, 0.5699, 0.8324], ["O", 0.9371, 0.7934, 0.028], ["O", 0.6607, 0.1261, 0.9482], ["O", 0.7592, 0.9449, 0.7424], ["O", 0.4975, 0.8065, 0.9082], ["B", 0.4447, 0.7472, 0.8261], ["O", 0.1811, 0.1943, 0.3368], ["O", 0.5294, 0.2833, 0.0709], ["B", 0.3729, 0.4767, 0.4659], ["B", 0.1138, 0.1585, 0.421], ["O", 0.8219, 0.5258, 0.1013], ["O", 0.3554, 0.3745, 0.8543], ["O", 0.9429, 0.2651, 0.7182], ["O", 0.5222, 0.9794, 0.8149], ["B", 0.9694, 0.0466, 0.9475], ["B", 0.9196, 0.3163, 0.1124], ["O", 0.5744, 0.9552, 0.0018], ["B", 0.4739, 0.1536, 0.514], ["B", 0.0487, 0.9119, 0.3948], ["O", 0.4139, 0.8105, 0.2635], ["O", 0.2121, 0.3587, 0.2024], ["O", 0.8031, 0.7809, 0.2839], ["O", 0.4103, 0.2184, 0.4545], ["Sc", 0.3817, 0.7211, 0.5745], ["O", 0.3264, 0.6333, 0.277], ["Sc", 0.0679, 0.2973, 0.2586], ["O", 0.3517, 0.5586, 0.5326], ["B", 0.7833, 0.4388, 0.0432], ["B", 0.0054, 0.8769, 0.0581], ["O", 0.7537, 0.8088, 0.0944], ["Sc", 0.1801, 0.9712, 0.6075], ["Sc", 0.0086, 0.1246, 0.7572], ["O", 0.3729, 0.9779, 0.3519], ["O", 0.0056, 0.9808, 0.6386], ["B", 0.9564, 0.0114, 0.543], ["O", 0.4341, 0.1877, 0.2187], ["B", 0.5347, 0.2837, 0.6613], ["B", 0.6234, 0.7731, 0.5312], ["O", 0.14, 0.89, 0.458], ["B", 0.7653, 0.3439, 0.4415], ["O", 0.0006, 0.1956, 0.397], ["B", 0.2797, 0.4199, 0.1362], ["O", 0.975, 0.9849, 0.0414], ["O", 0.864, 0.691, 0.4468], ["O", 0.0216, 0.6816, 0.7588], ["O", 0.81, 0.2419, 0.4282], ["B", 0.786, 0.7507, 0.3933], ["O", 0.4096, 0.6438, 0.8489], ["O", 0.6848, 0.4439, 0.9827], ["B", 0.401, 0.7047, 0.2304], ["O", 0.4957, 0.0426, 0.4951], ["O", 0.2571, 0.4887, 0.0554], ["O", 0.6339, 0.7178, 0.2111], ["O", 0.8359, 0.4338, 0.4559], ["B", 0.5611, 0.3921, 0.4898], ["O", 0.8284, 0.3352, 0.0444], ["O", 0.4157, 0.8759, 0.516], ["O", 0.8953, 0.1087, 0.5398], ["B", 0.8707, 0.4553, 0.5639], ["O", 0.6201, 0.6182, 0.0427], ["O", 0.2576, 0.7364, 0.4303], ["B", 0.7343, 0.769, 0.1977], ["O", 0.1725, 0.0982, 0.7362], ["O", 0.808, 0.7734, 0.6629], ["O", 0.2837, 0.4187, 0.4103], ["O", 0.3424, 0.1949, 0.7771], ["B", 0.4708, 0.3791, 0.0849], ["O", 0.5524, 0.3773, 0.6033], ["Sc", 0.6508, 0.2749, 0.9003], ["B", 0.1792, 0.4631, 0.3884], ["O", 0.3338, 0.0313, 0.6663], ["O", 0.4292, 0.7939, 0.7227], ["O", 0.2159, 0.8008, 0.6094], ["O", 0.6373, 0.8585, 0.6161]]}, "structure_after_r2scan": {"lattice_angstrom": [[11.929, 0.086, -0.259], [0.086, 12.509, 0.196], [-0.259, 0.196, 11.726]], "sites_fractional": [["B", 0.6041, 0.0504, 0.0339], ["O", 0.6574, 0.3433, 0.4494], ["O", 0.9391, 0.5824, 0.2389], ["O", 0.5194, 0.7454, 0.4922], ["B", 0.5534, 0.8987, 0.9159], ["B", 0.587, 0.508, 0.0027], ["O", 0.3855, 0.3799, 0.1642], ["Sc", 0.3285, 0.5206, 0.8997], ["B", 0.2538, 0.6572, 0.3554], ["B", 0.9175, 0.1792, 0.4794], ["B", 0.5116, 0.1848, 0.1565], ["O", 0.9588, 0.2246, 0.1633], ["O", 0.8892, 0.0265, 0.8436], ["O", 0.1619, 0.0856, 0.5132], ["O", 0.9492, 0.9562, 0.4546], ["B", 0.8204, 0.9439, 0.8125], ["B", 0.2884, 0.1063, 0.7554], ["O", 0.9426, 0.5422, 0.5719], ["B", 0.4137, 0.9689, 0.4514], ["B", 0.1051, 0.6349, 0.782], ["O", 0.7695, 0.2831, 0.8022], ["B", 0.127, 0.9087, 0.2159], ["O", 0.0847, 0.4223, 0.3954], ["O", 0.0366, 0.9134, 0.2853], ["O", 0.1072, 0.8763, 0.1079], ["O", 0.0638, 0.7086, 0.4968], ["O", 0.8287, 0.419, 0.6755], ["Sc", 0.93, 0.7026, 0.6021], ["O", 0.2298, 0.9387, 0.256], ["O", 0.8012, 0.8584, 0.8819], ["Sc", 0.3419, 0.2785, 0.325], ["O", 0.9478, 0.4052, 0.1791], ["O", 0.171, 0.5802, 0.364], ["B", 0.1605, 0.774, 0.5062], ["O", 0.5221, 0.2743, 0.7967], ["O", 0.4846, 0.4375, 0.4423], ["O", 0.443, 0.663, 0.1211], ["O", 0.5354, 0.1706, 0.6307], ["O", 0.5568, 0.0908, 0.1297], ["B", 0.3998, 0.2829, 0.8154], ["B", 0.7361, 0.8651, 0.6468], ["O", 0.6915, 0.7996, 0.414], ["O", 0.4855, 0.4592, 0.0176], ["Sc", 0.4903, 0.9461, 0.672], ["B", 0.8502, 0.3196, 0.7318], ["B", 0.337, 0.9013, 0.2689], ["Sc", 0.9908, 0.5869, 0.4014], ["B", 0.8344, 0.815, 0.9865], ["B", 0.9051, 0.51, 0.1685], ["B", 0.5542, 0.6729, 0.105], ["O", 0.0215, 0.1335, 0.9225], ["O", 0.1887, 0.5771, 0.8101], ["O", 0.9461, 0.8003, 0.0203], ["O", 0.667, 0.1135, 0.9672], ["O", 0.7706, 0.953, 0.7058], ["O", 0.5106, 0.7958, 0.9205], ["B", 0.4597, 0.7402, 0.8313], ["O", 0.1909, 0.2037, 0.3517], ["O", 0.5321, 0.2791, 0.0807], ["B", 0.3832, 0.4843, 0.4712], ["B", 0.1291, 0.1562, 0.4346], ["O", 0.8202, 0.5218, 0.0822], ["O", 0.3604, 0.3769, 0.8422], ["O", 0.9461, 0.2669, 0.7125], ["O", 0.5644, 0.9543, 0.8175], ["B", 0.9561, 0.0523, 0.9443], ["B", 0.9073, 0.3121, 0.1256], ["O", 0.5789, 0.9451, 0.0184], ["B", 0.4741, 0.1519, 0.5283], ["B", 0.0401, 0.9166, 0.4011], ["O", 0.3762, 0.8182, 0.2091], ["O", 0.2025, 0.3661, 0.2048], ["O", 0.799, 0.7756, 0.2531], ["O", 0.411, 0.2262, 0.474], ["Sc", 0.3764, 0.7282, 0.5721], ["O", 0.3269, 0.6416, 0.2721], ["Sc", 0.0672, 0.302, 0.2743], ["O", 0.3666, 0.5682, 0.5324], ["B", 0.7752, 0.4358, 0.0334], ["B", 0.0017, 0.8873, 0.0564], ["O", 0.7519, 0.7829, 0.053], ["Sc", 0.2018, 0.9576, 0.618], ["Sc", 0.0109, 0.1247, 0.7515], ["O", 0.4095, 0.9565, 0.3381], ["O", 0.0241, 0.9616, 0.6533], ["B", 0.967, 0.0012, 0.5605], ["O", 0.4485, 0.1949, 0.2451], ["B", 0.5421, 0.2682, 0.6791], ["B", 0.6134, 0.7993, 0.4947], ["O", 0.1332, 0.8854, 0.4659], ["B", 0.7708, 0.3297, 0.4605], ["O", 0.0129, 0.1981, 0.4193], ["B", 0.2713, 0.4164, 0.1312], ["O", 0.9538, 0.9873, 0.0401], ["O", 0.8565, 0.6905, 0.4302], ["O", 0.0175, 0.6891, 0.7567], ["O", 0.8183, 0.2309, 0.4511], ["B", 0.7815, 0.7532, 0.3676], ["O", 0.4236, 0.6393, 0.8508], ["O", 0.6735, 0.4394, 0.971], ["B", 0.3835, 0.7113, 0.2031], ["O", 0.4843, 0.0453, 0.5012], ["O", 0.2511, 0.482, 0.043], ["O", 0.6196, 0.727, 0.1801], ["O", 0.8398, 0.4164, 0.4734], ["B", 0.5659, 0.3803, 0.5033], ["O", 0.8153, 0.3313, 0.0475], ["O", 0.3662, 0.9052, 0.5311], ["O", 0.9206, 0.1041, 0.5677], ["B", 0.8725, 0.4584, 0.5779], ["O", 0.6076, 0.6077, 0.0291], ["O", 0.2525, 0.7411, 0.4233], ["B", 0.7264, 0.7624, 0.1634], ["O", 0.1759, 0.095, 0.7459], ["O", 0.7969, 0.7757, 0.6458], ["O", 0.2907, 0.429, 0.4159], ["O", 0.3402, 0.193, 0.8019], ["B", 0.4679, 0.3704, 0.0886], ["O", 0.5563, 0.3607, 0.6191], ["Sc", 0.667, 0.2609, 0.9186], ["B", 0.1835, 0.472, 0.3913], ["O", 0.3457, 0.0234, 0.7098], ["O", 0.4449, 0.7895, 0.7234], ["O", 0.215, 0.7834, 0.6165], ["O", 0.6333, 0.8742, 0.5851]]}, "run_times": ["r²SCAN and HSE06 on the channel's crystal in our DFT code (8 atoms): 46 s on 16 vCPUs (Intel Xeon).", "melt, quench and vibrations of the glass with PET-MAD, 6 runs (125 atoms): 2,431 to 2,560 s each on 4 vCPUs (AMD EPYC).", "r²SCAN relaxation of the glass in our DFT code, 6 runs (125 atoms): 290 to 943 s each on 16 vCPUs (AMD EPYC).", "levels of the glass in our DFT code, once with HSE06 and twice with dielectric-dependent PBE0, 6 runs (125 atoms): 259 to 428 s each on 16 vCPUs (AMD EPYC, Intel Xeon).", "melt and quench of the insulator on the channel with PET-MAD, 10 runs (260 atoms): 1,146 to 5,089 s each on 16 vCPUs (AMD EPYC).", "r²SCAN relaxation of the stack in our DFT code, 10 runs (260 atoms): 197 to 626 s each on 16 vCPUs (AMD EPYC, Intel Xeon)."]}